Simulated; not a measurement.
{"formula": "Sn(PO4)F", "space_group": "Pnma", "property": "infrared spectrum", "method": {"name": "r²SCAN, from the harmonic vibrations at Γ and the Born charges", "program": "dft", "known_error": "In our tests of r²SCAN on 200 measured infrared and Raman lines of 41 crystals, half of the frequencies were within 1.6% and nine in ten within 7%, soft ones worst, but no intensity was compared with a measurement."}, "notes": ["By symmetry, the optical modes are 13Ag + 8B1g + 13B2g + 8B3g, seen in Raman spectra alone; 12B1u + 7B2u + 12B3u, seen in infrared spectra alone; and 8Au, seen in neither.", "Only a few kinds of bond are examined in naming a mode's motion, so it may also stretch others.", "The lines are at their harmonic, transverse frequencies. Stability away from Γ wasn't calculated. Intensities are areas, averaged over directions and for a mole of the formula as it's written. A relative one has the largest as 100, and is null where symmetry forbids the line. Brackets give the direction of the field that is absorbed. Only the main shares of the kinetic energy are given.", "The values leave out spin–orbit coupling.", "The remaining notes are on the crystal's structure and ground state.", "The gap in r²SCAN is typically 20 to 30% too narrow, by our tests."], "values": {"infrared_active_lines": 31, "strongest_line_cm-1": 1067, "its_intensity_km_per_mol": 1486, "total_intensity_km_per_mol": 4857, "highest_polar_longitudinal_frequency_cm-1": 1203, "lines": [{"frequency_cm-1": 37, "symmetry": "Au", "relative_intensity": null, "raman_active": false, "kinetic_energy": "O 57%, Sn 29%"}, {"frequency_cm-1": 72, "symmetry": "Ag", "relative_intensity": null, "raman_active": true, "kinetic_energy": "Sn 73%, O 16%"}, {"frequency_cm-1": 78, "symmetry": "B3g", "relative_intensity": null, "raman_active": true, "kinetic_energy": "O 51%, Sn 30%"}, {"frequency_cm-1": 85, "symmetry": "B1g", "relative_intensity": null, "raman_active": true, "kinetic_energy": "Sn 50%, O 39%"}, {"frequency_cm-1": 93, "symmetry": "B3g", "relative_intensity": null, "raman_active": true, "kinetic_energy": "O 89%", "motion": "turns PO₄ groups"}, {"frequency_cm-1": 105, "symmetry": "B3u (∥ a)", "relative_intensity": 0, "raman_active": false, "kinetic_energy": "Sn 65%, O 31%"}, {"frequency_cm-1": 105, "symmetry": "Ag", "relative_intensity": null, "raman_active": true, "kinetic_energy": "O 51%, P 26%, Sn 22%", "motion": "shifts PO₄ groups"}, {"frequency_cm-1": 120, "symmetry": "B1g", "relative_intensity": null, "raman_active": true, "kinetic_energy": "O 77%", "motion": "turns PO₄ groups"}, {"frequency_cm-1": 123, "symmetry": "B3g", "relative_intensity": null, "raman_active": true, "kinetic_energy": "Sn 39%, O 33%, F 23%"}, {"frequency_cm-1": 125, "symmetry": "Au", "relative_intensity": null, "raman_active": false, "kinetic_energy": "Sn 40%, O 34%, F 19%"}, {"frequency_cm-1": 127, "symmetry": "B2g", "relative_intensity": null, "raman_active": true, "kinetic_energy": "Sn 54%, F 28%"}, {"frequency_cm-1": 141, "symmetry": "B1u (∥ c)", "relative_intensity": 0, "raman_active": false, "kinetic_energy": "O 62%, P 26%", "motion": "shifts PO₄ groups"}, {"frequency_cm-1": 147, "symmetry": "B2g", "relative_intensity": null, "raman_active": true, "kinetic_energy": "O 64%, P 27%", "motion": "shifts PO₄ groups"}, {"frequency_cm-1": 148, "symmetry": "B2u (∥ b)", "relative_intensity": 0, "raman_active": false, "kinetic_energy": "O 87%", "motion": "turns PO₄ groups"}, {"frequency_cm-1": 152, "symmetry": "Ag", "relative_intensity": null, "raman_active": true, "kinetic_energy": "Sn 61%, O 37%"}, {"frequency_cm-1": 162, "symmetry": "B3u (∥ a)", "relative_intensity": 8, "raman_active": false, "kinetic_energy": "O 52%, Sn 34%"}, {"frequency_cm-1": 180, "symmetry": "B1g", "relative_intensity": null, "raman_active": true, "kinetic_energy": "O 50%, F 44%"}, {"frequency_cm-1": 182, "symmetry": "B1u (∥ c)", "relative_intensity": 0, "raman_active": false, "kinetic_energy": "Sn 39%, O 28%, F 26%"}, {"frequency_cm-1": 187, "symmetry": "B2u (∥ b)", "relative_intensity": 0, "raman_active": false, "kinetic_energy": "O 54%, F 44%"}, {"frequency_cm-1": 198, "symmetry": "B2g", "relative_intensity": null, "raman_active": true, "kinetic_energy": "Sn 44%, O 36%"}, {"frequency_cm-1": 203, "symmetry": "Au", "relative_intensity": null, "raman_active": false, "kinetic_energy": "F 64%, O 33%"}, {"frequency_cm-1": 210, "symmetry": "B2u (∥ b)", "relative_intensity": 13, "raman_active": false, "kinetic_energy": "O 41%, F 40%, Sn 19%"}, {"frequency_cm-1": 210, "symmetry": "B3g", "relative_intensity": null, "raman_active": true, "kinetic_energy": "F 59%, O 38%"}, {"frequency_cm-1": 218, "symmetry": "B1g", "relative_intensity": null, "raman_active": true, "kinetic_energy": "F 41%, O 37%"}, {"frequency_cm-1": 220, "symmetry": "Au", "relative_intensity": null, "raman_active": false, "kinetic_energy": "O 89%"}, {"frequency_cm-1": 248, "symmetry": "B1u (∥ c)", "relative_intensity": 0, "raman_active": false, "kinetic_energy": "O 84%", "motion": "turns PO₄ groups"}, {"frequency_cm-1": 257, "symmetry": "B2g", "relative_intensity": null, "raman_active": true, "kinetic_energy": "O 78%", "motion": "turns PO₄ groups"}, {"frequency_cm-1": 265, "symmetry": "Ag", "relative_intensity": null, "raman_active": true, "kinetic_energy": "O 40%, F 39%, P 16%"}, {"frequency_cm-1": 266, "symmetry": "B3u (∥ a)", "relative_intensity": 0, "raman_active": false, "kinetic_energy": "F 44%, O 39%, P 17%"}, {"frequency_cm-1": 282, "symmetry": "B3u (∥ a)", "relative_intensity": 7, "raman_active": false, "kinetic_energy": "O 62%, Sn 32%"}, {"frequency_cm-1": 286, "symmetry": "Ag", "relative_intensity": null, "raman_active": true, "kinetic_energy": "F 58%, O 26%"}, {"frequency_cm-1": 287, "symmetry": "B3u (∥ a)", "relative_intensity": 0, "raman_active": false, "kinetic_energy": "F 51%, O 33%, P 15%"}, {"frequency_cm-1": 297, "symmetry": "Ag", "relative_intensity": null, "raman_active": true, "kinetic_energy": "O 76%, Sn 18%"}, {"frequency_cm-1": 324, "symmetry": "B2g", "relative_intensity": null, "raman_active": true, "kinetic_energy": "O 43%, Sn 30%, F 16%"}, {"frequency_cm-1": 330, "symmetry": "B1u (∥ c)", "relative_intensity": 14, "raman_active": false, "kinetic_energy": "Sn 42%, O 41%"}, {"frequency_cm-1": 334, "symmetry": "B2u (∥ b)", "relative_intensity": 0, "raman_active": false, "kinetic_energy": "O 100%", "motion": "bends PO₄ groups"}, {"frequency_cm-1": 347, "symmetry": "B1u (∥ c)", "relative_intensity": 0, "raman_active": false, "kinetic_energy": "Sn 48%, F 46%"}, {"frequency_cm-1": 358, "symmetry": "B2g", "relative_intensity": null, "raman_active": true, "kinetic_energy": "Sn 41%, F 38%"}, {"frequency_cm-1": 361, "symmetry": "B1g", "relative_intensity": null, "raman_active": true, "kinetic_energy": "O 99%", "motion": "bends PO₄ groups"}, {"frequency_cm-1": 365, "symmetry": "Au", "relative_intensity": null, "raman_active": false, "kinetic_energy": "O 95%", "motion": "bends PO₄ groups"}, {"frequency_cm-1": 369, "symmetry": "B3g", "relative_intensity": null, "raman_active": true, "kinetic_energy": "O 95%", "motion": "bends PO₄ groups"}, {"frequency_cm-1": 423, "symmetry": "Au", "relative_intensity": null, "raman_active": false, "kinetic_energy": "O 88%"}, {"frequency_cm-1": 431, "symmetry": "B2u (∥ b)", "relative_intensity": 15, "raman_active": false, "kinetic_energy": "O 87%"}, {"frequency_cm-1": 445, "symmetry": "B1g", "relative_intensity": null, "raman_active": true, "kinetic_energy": "O 87%"}, {"frequency_cm-1": 453, "symmetry": "B3g", "relative_intensity": null, "raman_active": true, "kinetic_energy": "O 85%"}, {"frequency_cm-1": 457, "symmetry": "Ag", "relative_intensity": null, "raman_active": true, "kinetic_energy": "O 98%", "motion": "bends PO₄ groups"}, {"frequency_cm-1": 470, "symmetry": "B3u (∥ a)", "relative_intensity": 0, "raman_active": false, "kinetic_energy": "O 97%", "motion": "bends PO₄ groups"}, {"frequency_cm-1": 471, "symmetry": "B2g", "relative_intensity": null, "raman_active": true, "kinetic_energy": "O 89%", "motion": "bends PO₄ groups"}, {"frequency_cm-1": 473, "symmetry": "B1u (∥ c)", "relative_intensity": 7, "raman_active": false, "kinetic_energy": "O 90%", "motion": "bends PO₄ groups"}, {"frequency_cm-1": 494, "symmetry": "B2g", "relative_intensity": null, "raman_active": true, "kinetic_energy": "F 93%", "motion": "stretches Sn–F"}, {"frequency_cm-1": 495, "symmetry": "B1u (∥ c)", "relative_intensity": 0, "raman_active": false, "kinetic_energy": "F 93%", "motion": "stretches Sn–F"}, {"frequency_cm-1": 496, "symmetry": "B3u (∥ a)", "relative_intensity": 18, "raman_active": false, "kinetic_energy": "F 89%", "motion": "stretches Sn–F"}, {"frequency_cm-1": 497, "symmetry": "Ag", "relative_intensity": null, "raman_active": true, "kinetic_energy": "F 89%", "motion": "stretches Sn–F"}, {"frequency_cm-1": 541, "symmetry": "Au", "relative_intensity": null, "raman_active": false, "kinetic_energy": "P 46%, O 40%", "motion": "bends PO₄ groups"}, {"frequency_cm-1": 546, "symmetry": "B2u (∥ b)", "relative_intensity": 0, "raman_active": false, "kinetic_energy": "P 46%, O 41%", "motion": "bends PO₄ groups"}, {"frequency_cm-1": 553, "symmetry": "B3g", "relative_intensity": null, "raman_active": true, "kinetic_energy": "O 46%, P 44%", "motion": "bends PO₄ groups"}, {"frequency_cm-1": 565, "symmetry": "B1g", "relative_intensity": null, "raman_active": true, "kinetic_energy": "O 46%, P 41%", "motion": "bends PO₄ groups"}, {"frequency_cm-1": 603, "symmetry": "B3u (∥ a)", "relative_intensity": 3, "raman_active": false, "kinetic_energy": "O 61%, P 35%", "motion": "bends PO₄ groups"}, {"frequency_cm-1": 606, "symmetry": "Ag", "relative_intensity": null, "raman_active": true, "kinetic_energy": "O 66%, P 32%", "motion": "bends PO₄ groups"}, {"frequency_cm-1": 609, "symmetry": "B1u (∥ c)", "relative_intensity": 2, "raman_active": false, "kinetic_energy": "O 64%, P 34%", "motion": "bends PO₄ groups"}, {"frequency_cm-1": 615, "symmetry": "Ag", "relative_intensity": null, "raman_active": true, "kinetic_energy": "O 58%, P 34%", "motion": "bends PO₄ groups"}, {"frequency_cm-1": 617, "symmetry": "B2g", "relative_intensity": null, "raman_active": true, "kinetic_energy": "O 64%, P 35%", "motion": "bends PO₄ groups"}, {"frequency_cm-1": 619, "symmetry": "B3u (∥ a)", "relative_intensity": 2, "raman_active": false, "kinetic_energy": "O 61%, P 33%", "motion": "bends PO₄ groups"}, {"frequency_cm-1": 622, "symmetry": "B1u (∥ c)", "relative_intensity": 1, "raman_active": false, "kinetic_energy": "O 66%, P 33%", "motion": "bends PO₄ groups"}, {"frequency_cm-1": 633, "symmetry": "B2g", "relative_intensity": null, "raman_active": true, "kinetic_energy": "O 67%, P 28%", "motion": "bends PO₄ groups"}, {"frequency_cm-1": 1017, "symmetry": "Ag", "relative_intensity": null, "raman_active": true, "kinetic_energy": "O 66%, P 34%", "motion": "stretches P–O antisymmetrically"}, {"frequency_cm-1": 1033, "symmetry": "B2g", "relative_intensity": null, "raman_active": true, "kinetic_energy": "O 69%, P 31%", "motion": "stretches P–O antisymmetrically"}, {"frequency_cm-1": 1046, "symmetry": "B1u (∥ c)", "relative_intensity": 21, "raman_active": false, "kinetic_energy": "O 72%, P 28%", "motion": "stretches P–O antisymmetrically"}, {"frequency_cm-1": 1053, "symmetry": "B3u (∥ a)", "relative_intensity": 8, "raman_active": false, "kinetic_energy": "O 95%", "motion": "stretches P–O"}, {"frequency_cm-1": 1059, "symmetry": "Ag", "relative_intensity": null, "raman_active": true, "kinetic_energy": "O 73%, P 27%", "motion": "stretches P–O antisymmetrically"}, {"frequency_cm-1": 1062, "symmetry": "B2g", "relative_intensity": null, "raman_active": true, "kinetic_energy": "O 92%", "motion": "stretches P–O"}, {"frequency_cm-1": 1064, "symmetry": "B1u (∥ c)", "relative_intensity": 39, "raman_active": false, "kinetic_energy": "O 87%", "motion": "stretches P–O"}, {"frequency_cm-1": 1064, "symmetry": "B3u (∥ a)", "relative_intensity": 48, "raman_active": false, "kinetic_energy": "O 73%, P 27%", "motion": "stretches P–O antisymmetrically"}, {"frequency_cm-1": 1066, "symmetry": "B3g", "relative_intensity": null, "raman_active": true, "kinetic_energy": "O 64%, P 36%", "motion": "stretches P–O antisymmetrically"}, {"frequency_cm-1": 1066, "symmetry": "Au", "relative_intensity": null, "raman_active": false, "kinetic_energy": "O 64%, P 36%", "motion": "stretches P–O antisymmetrically"}, {"frequency_cm-1": 1067, "symmetry": "B2u (∥ b)", "relative_intensity": 100, "raman_active": false, "kinetic_energy": "O 63%, P 37%", "motion": "stretches P–O antisymmetrically"}, {"frequency_cm-1": 1075, "symmetry": "B1g", "relative_intensity": null, "raman_active": true, "kinetic_energy": "O 63%, P 37%", "motion": "stretches P–O antisymmetrically"}, {"frequency_cm-1": 1088, "symmetry": "Ag", "relative_intensity": null, "raman_active": true, "kinetic_energy": "O 90%", "motion": "stretches P–O"}, {"frequency_cm-1": 1135, "symmetry": "B1u (∥ c)", "relative_intensity": 16, "raman_active": false, "kinetic_energy": "O 68%, P 30%", "motion": "stretches P–O antisymmetrically"}, {"frequency_cm-1": 1161, "symmetry": "B2g", "relative_intensity": null, "raman_active": true, "kinetic_energy": "O 65%, P 33%", "motion": "stretches P–O antisymmetrically"}, {"frequency_cm-1": 1178, "symmetry": "B3u (∥ a)", "relative_intensity": 1, "raman_active": false, "kinetic_energy": "O 67%, P 33%", "motion": "stretches P–O antisymmetrically"}]}, "structure": {"cell": {"a": 7.731, "b": 6.4, "c": 7.254}, "sites": [["Sn", "4c", 0.1264, 0.25, 0.248], ["P", "4c", 0.3732, 0.25, 0.6285], ["O", "4c", 0.0399, 0.25, 0.9872], ["O", "4c", 0.2111, 0.25, 0.5077], ["O", "8d", 0.1284, 0.5607, 0.2575], ["F", "4c", 0.3775, 0.25, 0.1536]], "relaxed_in": "r²SCAN", "starting_structure": "a calculated one from the Materials Project"}, "ground_state": {"method": "r²SCAN", "program": "dft", "energy_above_hull_meV_per_atom": 0, "magnetic_order": "none"}, "notes_on_the_results": {"notes": ["The Born charges, as means over directions and each element's atoms, are 4.24 for Sn, 3.80 for P, −1.71 for O and −1.21 for F. A line's dipole needn't follow from the mean Born charges, since their principal values run from −3.16 to −0.98 for O and from −2.06 to −0.75 for F."]}, "run_times": {"this_property": ["r²SCAN DFPT Γ-point phonons, permittivity and Born charges with their ground state (28 atoms, 36 k-points, further k-points of its own for the field's response): 65 s on 16 vCPUs (AMD EPYC)."]}}